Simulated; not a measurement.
{"series": "Adatoms on one layer of pseudomorphic Al on Cu(111)", "what_changes": "the adatom", "about": "These values are gathered from the members' own records, and the series may have further members that aren't given here. A pair of members is compared in the methods that have both. The methods disagree on it if two put it in opposite orders, each by more than any stated margin, and it's otherwise too close to tell if one is within that margin. Signs are counted likewise. A percentage is null where the mean size is within the margin. Agreement between methods doesn't show that they're right.", "quantities": [{"quantity": "adsorption energy, in eV", "methods_and_checks": ["Plane-wave PAW in the DFT code. Sites and paths were searched on a learned potential that was corrected to each member's first method, and were converged in every semilocal one, while any hybrid's values are single points. An adsorption energy is from the clean slab and the free atom, and is negative where the atom binds. Against 26 measured adsorption energies of metal atoms, nearly all on metals, r²SCAN+rVV10's median error is 26% (0.53 eV; always guessing the measured median gives 15%), and it binds too strongly in 21. That misses our mark of 10%."], "members": [{"member": "Al", "note": "Its own record lists a doubt, and the adatom is only metastable on the surface.", "r²SCAN+rVV10": -3.256, "PBEsol": -3.534, "RPBE": -2.491}, {"member": "Cu", "note": "Its own record lists a doubt, and the adatom is only metastable on the surface. A rearranged structure has an adsorption energy of -4.95 eV in r²SCAN+rVV10.", "r²SCAN+rVV10": -3.229, "PBEsol": -3.389, "RPBE": -2.356}, {"member": "Mo", "note": "Its own record lists a doubt, and the adatom is only metastable on the surface. A rearranged structure has an adsorption energy of -5.87 eV in r²SCAN+rVV10.", "r²SCAN+rVV10": -3.567, "PBEsol": -4.827, "RPBE": -3.189}, {"member": "Ru", "note": "Its own record lists a doubt, and the adatom is only metastable on the surface. A rearranged structure has an adsorption energy of -8.29 eV in r²SCAN+rVV10.", "r²SCAN+rVV10": -5.787, "PBEsol": -7.015, "RPBE": -5.11}, {"member": "W", "note": "Its own record lists a doubt, and the adatom is only metastable on the surface. A rearranged structure has an adsorption energy of -7.40 eV in r²SCAN+rVV10.", "r²SCAN+rVV10": -4.848, "PBEsol": -5.928, "RPBE": -4.242}], "agreement": {"margin": 0.02, "all methods": {"on_each_member's_sign": {"agree": 5, "disagree": 0}, "on_each_pair's_order": {"agree": 10, "disagree": 0}}, "PBEsol against r²SCAN+rVV10": {"on_each_member's_sign": {"agree": 5, "disagree": 0}, "on_each_pair's_order": {"agree": 10, "disagree": 0}, "mean_difference": -0.801, "mean_absolute_difference_as_percent_of_the_mean_size": 19.4, "mean_absolute_difference_in_changes_between_members_as_percent_of_their_mean_size": 47.0}, "RPBE against r²SCAN+rVV10": {"on_each_member's_sign": {"agree": 5, "disagree": 0}, "on_each_pair's_order": {"agree": 10, "disagree": 0}, "mean_difference": 0.66, "mean_absolute_difference_as_percent_of_the_mean_size": 15.9, "mean_absolute_difference_in_changes_between_members_as_percent_of_their_mean_size": 17.1}}}]}